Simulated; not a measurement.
{"formula": "GaV2O4", "space_group": "I4_1/amd", "property": "magnetic ordering temperature, exchange couplings and magnons", "method": {"name": "r²SCAN linear response, with a classical Monte Carlo", "program": "The DFT code and UppASD 6.0.2", "known_error": "For each of ten metals of 3d elements in our tests, it gave too high an ordering temperature, by a factor of up to two, and for SrFeO₃ by four."}, "notes": ["The spins are turned slightly, with all the electrons free to relax, and the energy is mapped on E = −Σ J e·e over pairs of unit vectors, so a positive J favours parallel spins.", "The response is on a k-mesh of 216 points, with 152 empty bands and a smearing of 0.05 eV.", "The response leaves out the U with which the crystal was relaxed.", "The Curie–Weiss temperature is much rougher than an ordering temperature, and can have the wrong sign where couplings compete.", "A coupling's neighbours are the number of such pairs that an atom of its first site has, on average.", "The remaining notes are on the crystal's structure and ground state.", "r²SCAN+U can choose the wrong magnetic order, or give one to a crystal that really has none."], "caution": "Some of these results are doubtful; see the notes after them.", "values": {"neel_temperature_K": 525, "mean_field_temperature_K": 832, "curie_weiss_temperature_K": -513, "model_keeps_the_order": true, "magnon_bandwidth_meV": 230, "fastest_magnon_speed_km_per_s": 50, "slowest_magnon_speed_km_per_s": 37, "mean_spins_with_what_they_induce_μB": {"V": 2.32}, "chief_couplings": [{"pair": "V–V", "distance_Å": 2.94, "neighbours": 2, "spins": "parallel", "J_meV": 21.1}, {"pair": "V–V", "distance_Å": 2.98, "neighbours": 4, "spins": "opposed", "J_meV": -44.2}, {"pair": "V–V", "distance_Å": 5.87, "neighbours": 2, "spins": "parallel", "J_meV": -1.4}, {"pair": "V–V", "distance_Å": 5.87, "neighbours": 2, "spins": "parallel", "J_meV": 1.2}, {"pair": "V–V", "distance_Å": 5.95, "neighbours": 4, "spins": "parallel", "J_meV": 1.6}, {"pair": "V–V", "distance_Å": 5.95, "neighbours": 4, "spins": "parallel", "J_meV": -0.4}]}, "structure": {"origin_choice": 2, "cell": {"a": 5.874, "c": 8.524}, "sites": [["Ga", "4a", 0, 0.75, 0.125], ["V", "8d", 0, 0, 0.5], ["O", "16h", 0, 0.0049, 0.2541]], "relaxed_in": "r²SCAN+U (U = 1 eV on V)", "starting_structure": "a calculated one from the Open Quantum Materials Database"}, "ground_state": {"method": "r²SCAN+U", "program": "dft", "energy_above_hull_meV_per_atom": 0, "magnetic_order": "antiferromagnetic"}, "notes_on_the_results": {"notes": ["An oxide or a halide without a gap is often a false metal, whose couplings can be far from the real crystal's.", "In this calculation it is a metal.", "All of one atom's couplings add up to: V +215 meV. In such a sum each counts as positive where it favours this order. The model fades them out between 7 and 14 Å, and each sum is of the faded ones, though the chief couplings are given whole. In the model, parallel spins lie 174 meV per spin above this order, with the structure held.", "In the model this order is stable against every small turn, so no spiral, canting or other order lies lower.", "The magnons are from linear spin-wave theory without anisotropy. The higher magnons would be broadened by the electrons' spin flips.", "The remaining notes are on the crystal's structure and ground state.", "The crystal comes out as a metal with its U, which suits insulators: a U favours moments, and an order of charges or orbitals that would open a gap can be missed."]}, "run_times": {"this_property": ["r²SCAN single point (14 atoms, 5×5×5 k-mesh, spin-polarised, light settings): 77 s on 4 vCPUs (Intel Xeon).", "r²SCAN single point with exchange couplings (14 atoms, 6×6×6 k-mesh, spin-polarised): 12 min on 16 vCPUs (AMD EPYC).", "UppASD, classical Heisenberg Monte Carlo temperature scan with the model's ground state and spin waves (4 spins and 612 couplings per cell, supercells of some thousands of spins): 32 s on 16 vCPUs (Intel Xeon).", "Together these used 3.5 vCPU-hours."]}}